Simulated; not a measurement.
{"formula": "SmRhSn", "space_group": "P-62m", "property": "a calculation that gave no result", "of": {"calculation": "the vibrations' shifts with pressure"}, "method": {"name": "the vibrations' shifts with pressure, for the crystal as relaxed in r²SCAN", "program": "our DFT code"}, "notes": ["The remaining notes are on the crystal's structure and ground state.", "Sm is calculated as trivalent, with its 4f electrons held in the core, so their moment and levels are left out. Its PAW file is pslibrary's, regenerated with an added f projector that was set by agreement with VASP.", "The ground state's values with spin–orbit coupling are our DFT code's without it, plus the changes that VASP finds in r²SCAN, since our DFT code can't add it with our PAW files that hold 4f electrons in the core."], "caution": "Some of these results are doubtful; see the notes after them.", "structure": {"cell": {"a": 7.551, "c": 3.948}, "sites": [["Sm", "3f", 0.4101, 0, 0], ["Rh", "1a", 0, 0, 0], ["Rh", "2d", "1/3", "2/3", 0.5], ["Sn", "3g", 0.7438, 0, 0.5]], "relaxed_in": "r²SCAN", "starting_structure": "a calculated one from the Materials Project"}, "ground_state": {"method": "r²SCAN", "program": "our DFT code", "energy_above_hull_meV_per_atom": 0, "magnetic_order_without_4f_moments": "none"}, "notes_on_the_results": {"notes": ["No shifts with pressure are given, since the cell's shape doesn't follow smoothly.", "The remaining notes are on the crystal's structure and ground state.", "Learned potentials relaxed some other structures of this formula and put them higher, and DFT didn't calculate them, so one may still be lower."]}, "run_times": {"this_calculation": ["Our DFT code, r²SCAN relaxation in a fixed cell, 7 runs (9 atoms, 637 k-points): from 16 s (2 steps) to 28 s (3 steps) on 16 vCPUs (Intel Xeon), summing to 2.4 min."]}}